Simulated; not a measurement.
{"formula": "Ti6CS2", "space_group": "C2/m", "property": "plasma frequency and Fermi velocity", "method": {"name": "r²SCAN", "program": "The DFT code and BoltzTraP2 26.3.1", "known_error": "In our tests on 28 metals, its plasma frequencies missed the measured ones by 13% in the median and were mostly too high, most of all in the magnets Fe and FeSn, at 1.7 and 2.6 times the measured."}, "notes": ["BoltzTraP2 interpolated the bands from 1226 irreducible k-points. The sums over the Fermi surface are at 300 K, without spin–orbit coupling. The plasma frequency is Drude's, unscreened. All electrons are taken to have one mean free path λ, which isn't calculated. Correlations that make electrons heavier are left out."], "structure": {"cell": {"a": 10.017, "b": 3.221, "c": 7.702, "beta": 90.9}, "sites": [["Ti", "4i", 0.0539, 0, 0.7377], ["Ti", "4i", 0.3554, 0, 0.5585], ["Ti", "4i", 0.365, 0, 0.9498], ["C", "2a", 0, 0, 0], ["S", "4i", 0.2545, 0, 0.2508]], "relaxed_in": "r²SCAN", "starting_structure": "a calculated one from the Alexandria database"}, "values": {"plasma_frequency_eV": 2.75, "rms_fermi_velocity_1e5_m_per_s": 2.58, "resistivity_times_mean_free_path_1e-16_ohm_m2": 17.7, "lowest_plasma_frequency_eV": 2.22, "highest_plasma_frequency_eV": 3.24, "resistivity_times_mean_free_path_along_best_axis_1e-16_ohm_m2": 12.4, "resistivity_times_mean_free_path_along_worst_axis_1e-16_ohm_m2": 26.7}, "ground_state": {"method": "r²SCAN", "program": "dft", "energy_above_hull_meV_per_atom": 10, "magnetic_order": "none"}, "notes_on_the_results": {"notes": ["The plasma frequency is 3.24 eV along b, 2.71 at 9° from the normal to the ab plane and 2.22 at 9° from a, with a root mean square of 2.75. On their own k-mesh, these sums have 0.60 states per eV and atom at the Fermi level.", "The resistivity times λ is 12.4 × 10⁻¹⁶ Ω m² along b, 19.4 at 16° from the normal to the ab plane and 26.7 at 16° from a, with a harmonic mean of 17.7."]}, "run_times": {"this_property": ["r²SCAN single point with band energies, 5 runs (9 atoms, 384 k-points): from 9 s (bands at 157 k-points) to 20 s (bands at 1,226 k-points) on 16 vCPUs (AMD EPYC), summing to 76 s.", "BoltzTraP2, band interpolation and Boltzmann transport, 3 runs (9 atoms): from 3 s (6 bands, 157 irreducible k-points) to 8 s (7 bands, 1,226 irreducible k-points) on 4 vCPUs (AMD EPYC), summing to 15 s.", "Together these used 21 vCPU-minutes."]}}